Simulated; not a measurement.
{"material": "amorphous SiO₂/largely crystalline HfO₂ with an oxide layer of 75% Y and 25% Nb", "family": "dipole layers between amorphous silica and largely crystalline hafnia", "design": {"dopant": "Nb", "codopant": "Y", "share": 75}, "added_cations_1e14_per_cm2": {"Nb": 1.81, "Y": 5.44}, "method": "Learned potentials made this structure. NEP89 quenched the two films, and PET-MAD relaxed them, and then, with every mass set to 25 u, melted the middle of the stack at 5000 K, held it at 3200 K for 4.5 ps, cooled it to 1400 K in 9 ps and then to 100 K, and relaxed it. r²SCAN at 500 eV (PAW, Γ point, dipole correction) then relaxed it for up to 12 steps, towards 0.12 eV/Å. Atoms tagged 0 stayed where the potentials put them, and those tagged 2 moved as one body. The undoped stacks' and crystalline oxides' values were calculated beforehand in the DFT code, with the same PAW files. A threshold shift is the vacuum step of a blank, which is the same stack with a layer of HfO₂, less this stack's.", "check_against_measurements": "This method missed its check: for six elements, differences between mean shifts were 0.32 V off, where 0.25 was allowed and predicting no change gives 0.44. That supports a large change's direction, and not its size. The other quantities are unchecked. No measured shift was compared for Nb. Measured with Y alone, in other stacks: −0.14 V for 0.1 nm of its oxide, and −0.22 V for 0.7 nm (Zheng et al., IEEE Transactions on Electron Devices, 2022).", "limits": "There is no silicon channel, gate metal or fixed charge, and the layer was put at the interface by hand. The potentials have no explicit long-range electrostatics. PET-MAD's energies favour large dipoles more than r²SCAN's do, so it probably exaggerates differences between layers. The slab's free faces can set its gap. The melt's height is fixed by an assumed volume for each oxide, which the added thickness mostly repeats.", "note": "This is one small glass. Its step scatters from glass to glass by 0.6 to 1.2 V, depending on the layer, so only the mean of many is a prediction. A state's shares are as the DFT code divides it among the atoms, and another division would give other shares.", "zero_of_the_shifts": "The blank only adds HfO₂ to HfO₂, which should shift nothing, yet its vacuum step lies 0.26 ± 0.05 V from that of the stack with no layer, for an unknown cause. So the zero of these shifts is unsure by about that much, and those from the blank were mostly more negative than the measured ones.", "threshold_shift_of_all_cells_V": {"mean": -0.374, "standard_error": 0.071, "cells": 128, "mean_from_the_stack_with_no_layer": -0.109}, "r2SCAN": {"vacuum_step_hafnia_less_silica_eV": 1.704, "slab_gap_eV": 1.123, "highest_filled_state_shares": {"O": 0.95, "Si": 0.0, "Hf": 0.04, "Y": 0.0, "Nb": 0.0}, "lowest_empty_state_shares": {"O": 0.48, "Si": 0.52, "Hf": 0.0, "Y": 0.0, "Nb": 0.0}, "threshold_shift_V": -3.224, "largest_force_left_eV_per_angstrom": 0.118, "dopants": {"Nb": {"effective_coordination_number": 4.81, "oxygen_bond_angstrom": 1.94, "share_of_its_oxygens_on_Si": 0.4, "share_of_its_oxygens_on_Hf": 0.5}, "Y": {"effective_coordination_number": 5.51, "oxygen_bond_angstrom": 2.249, "share_of_its_oxygens_on_Si": 0.3, "share_of_its_oxygens_on_Hf": 0.74}}, "Si_O_Si_bridges": 42, "oxygens_on_one_Si": 11, "O_O_bonds": 0}, "structure_from_the_learned_potentials": {"cell_angstrom": [10.5, 10.5, 30.0], "elements": "O Si O Si O O O Si O O Si Si O O Si Si O Si O Si O O O O O O Si O O Si Si O Si O O O O O O O O O Si O Si Si Si Si O O O O O O O O Si Si O O O O Si Si O O Si O O O O Si O O Hf O Hf O O O O O O O Hf Hf O Hf O O O O O O O O O O O Hf O Hf O O O Hf Hf O Hf O Hf O O O O Hf O O O O O Hf Hf Hf O Hf O Hf O O O O O Hf Hf O Hf Hf Hf O Hf O Hf O O Y O Nb O Y Y O O O Y Nb O O O Y O O Y O O O", "tags": "1001101011100111000101100011100111001000000110010111100010001011001111101211211111111112221221112222222121112221222121212221111122212112222111221111111111111111111111", "positions_angstrom": [[6.118, 1.009, 12.412], [8.084, 5.656, 6.858], [2.458, 1.23, 8.054], [0.307, 1.363, 12.454], [4.164, 6.27, 10.213], [4.621, 7.228, 5.763], [2.406, 2.755, 10.122], [8.967, 0.831, 7.442], [3.846, 6.524, 12.795], [6.534, 8.589, 11.0], [2.749, 3.085, 11.661], [7.81, 8.662, 7.059], [7.625, 8.585, 8.693], [8.389, 6.8, 10.852], [3.065, 6.131, 11.447], [6.28, 8.897, 9.482], [8.011, 5.58, 8.486], [2.859, 3.557, 6.025], [8.404, 7.239, 6.531], [8.162, 8.279, 11.453], [5.014, 1.647, 7.501], [1.916, 8.016, 16.615], [8.972, 4.793, 13.112], [6.356, 9.006, 6.427], [0.539, 3.223, 8.223], [4.599, 8.04, 8.226], [5.881, 2.402, 11.577], [9.203, 4.391, 10.486], [3.921, 4.582, 14.872], [5.016, 5.669, 6.177], [3.93, 6.607, 8.653], [9.606, 2.398, 12.058], [1.232, 7.386, 9.5], [2.444, 4.679, 11.748], [9.648, 1.973, 6.494], [4.716, 5.544, 7.755], [0.622, 0.468, 11.091], [10.43, 6.488, 9.21], [6.643, 5.344, 6.093], [5.637, 10.237, 9.016], [2.336, 6.854, 8.41], [2.965, 3.714, 7.636], [6.07, 1.26, 8.648], [7.107, 3.414, 11.854], [3.578, 6.05, 14.324], [10.417, 3.417, 6.704], [4.815, 8.59, 6.697], [1.362, 7.747, 15.094], [9.85, 0.458, 8.737], [9.166, 9.312, 10.717], [10.287, 7.832, 14.888], [1.751, 2.229, 12.619], [1.845, 7.108, 10.988], [3.967, 4.629, 5.43], [7.546, 1.38, 8.0], [0.984, 8.976, 9.302], [5.837, 1.044, 14.026], [3.644, 0.997, 6.912], [3.87, 9.921, 6.482], [9.304, 4.615, 6.473], [4.35, 2.893, 11.876], [1.226, 3.705, 5.721], [9.035, 5.8, 9.749], [8.731, 3.753, 11.936], [8.76, 9.914, 6.654], [3.258, 1.998, 5.665], [10.418, 10.066, 9.97], [4.586, 0.059, 14.397], [5.93, 2.105, 9.978], [5.131, 5.232, 17.093], [10.338, 0.495, 13.708], [2.073, 2.758, 8.589], [7.633, 7.95, 15.753], [3.242, 9.161, 22.748], [8.608, 3.83, 19.415], [8.381, 7.85, 20.754], [1.49, 8.047, 23.034], [1.501, 7.749, 20.842], [1.501, 2.538, 20.908], [1.734, 4.042, 17.093], [10.278, 10.268, 18.862], [7.016, 4.944, 18.907], [5.035, 2.464, 20.82], [7.106, 2.304, 18.827], [3.229, 1.072, 20.409], [3.262, 6.322, 20.495], [5.029, 10.449, 20.708], [10.241, 0.134, 24.136], [8.489, 4.231, 24.562], [4.988, 4.231, 24.57], [1.436, 5.264, 20.686], [8.492, 1.425, 24.511], [1.492, 9.485, 24.56], [5.04, 7.816, 20.86], [6.565, 10.316, 18.686], [10.062, 7.728, 18.797], [10.24, 9.161, 22.747], [8.489, 9.483, 24.562], [4.99, 6.674, 24.513], [3.242, 5.381, 24.139], [10.237, 1.384, 22.552], [3.242, 0.13, 24.139], [1.487, 6.675, 24.505], [8.468, 2.524, 20.967], [1.486, 1.427, 24.509], [10.309, 1.091, 20.428], [10.23, 6.462, 20.403], [8.544, 5.281, 20.854], [6.74, 0.132, 24.139], [3.243, 3.911, 22.748], [8.488, 2.796, 23.036], [1.533, 0.022, 20.666], [6.736, 3.912, 22.749], [3.242, 1.384, 22.556], [4.991, 9.482, 24.566], [1.383, 3.793, 19.228], [6.735, 6.635, 22.557], [3.366, 10.174, 18.863], [6.738, 9.163, 22.747], [2.968, 2.319, 18.781], [10.24, 6.633, 22.552], [8.489, 8.046, 23.036], [6.739, 5.38, 24.14], [6.08, 7.152, 16.605], [5.065, 5.322, 20.651], [8.626, 9.174, 18.976], [8.532, 10.386, 17.013], [4.948, 9.023, 19.194], [1.493, 4.233, 24.562], [3.241, 6.634, 22.555], [4.994, 1.425, 24.515], [3.17, 4.906, 18.998], [8.491, 6.672, 24.506], [7.038, 1.169, 17.118], [6.792, 6.383, 20.395], [10.241, 3.909, 22.747], [4.99, 8.044, 23.038], [1.492, 2.795, 23.035], [10.241, 5.381, 24.136], [10.192, 5.014, 18.9], [6.717, 1.094, 20.489], [4.937, 8.934, 16.867], [4.989, 2.794, 23.039], [6.739, 1.386, 22.555], [7.48, 3.073, 16.286], [8.558, 6.489, 14.298], [2.554, 0.215, 16.264], [3.574, 9.425, 15.549], [8.22, 8.316, 13.036], [1.516, 8.97, 18.966], [8.92, 9.766, 14.913], [2.295, 8.779, 14.237], [7.028, 0.554, 14.998], [6.74, 5.57, 15.168], [2.911, 5.913, 17.105], [5.932, 3.919, 15.716], [5.067, 2.475, 16.932], [8.458, 10.497, 20.529], [10.22, 2.494, 18.977], [5.105, 3.796, 19.049], [6.588, 7.61, 18.577], [4.315, 7.157, 15.3], [2.903, 2.346, 16.619], [3.421, 7.473, 18.8], [1.963, 6.242, 14.725], [5.57, 2.62, 14.311]]}, "structure_after_r2SCAN": {"cell_angstrom": [10.5, 10.5, 30.0], "elements": "O Si O Si O O O Si O O Si Si O O Si Si O Si O Si O O O O O O Si O O Si Si O Si O O O O O O O O O Si O Si Si Si Si O O O O O O O O Si Si O O O O Si Si O O Si O O O O Si O O Hf O Hf O O O O O O O Hf Hf O Hf O O O O O O O O O O O Hf O Hf O O O Hf Hf O Hf O Hf O O O O Hf O O O O O Hf Hf Hf O Hf O Hf O O O O O Hf Hf O Hf Hf Hf O Hf O Hf O O Y O Nb O Y Y O O O Y Nb O O O Y O O Y O O O", "tags": "1001101011100111000101100011100111001000000110010111100010001011001111101211211111111112221221112222222121112221222121212221111122212112222111221111111111111111111111", "positions_angstrom": [[6.31, 1.128, 12.411], [8.084, 5.656, 6.858], [2.458, 1.23, 8.054], [0.38, 1.441, 12.414], [4.198, 6.279, 10.198], [4.621, 7.228, 5.763], [2.456, 2.854, 10.102], [8.967, 0.831, 7.442], [3.98, 6.719, 12.723], [6.631, 8.688, 11.08], [2.834, 3.155, 11.65], [7.81, 8.662, 7.059], [7.625, 8.585, 8.693], [8.372, 6.836, 10.81], [3.139, 6.208, 11.467], [6.373, 8.98, 9.572], [8.011, 5.58, 8.486], [2.859, 3.557, 6.025], [8.404, 7.239, 6.531], [8.253, 8.286, 11.505], [5.014, 1.647, 7.501], [2.236, 8.267, 16.572], [9.07, 4.904, 13.073], [6.356, 9.006, 6.427], [0.539, 3.223, 8.223], [4.599, 8.04, 8.226], [5.977, 2.48, 11.564], [9.269, 4.418, 10.463], [4.29, 4.85, 14.769], [5.016, 5.669, 6.177], [3.93, 6.607, 8.653], [9.656, 2.464, 12.058], [1.236, 7.385, 9.507], [2.568, 4.747, 11.798], [9.648, 1.973, 6.494], [4.716, 5.544, 7.755], [0.661, 0.549, 11.03], [10.43, 6.488, 9.21], [6.643, 5.344, 6.093], [5.637, 10.237, 9.016], [2.336, 6.854, 8.41], [2.965, 3.714, 7.636], [6.07, 1.26, 8.648], [7.175, 3.538, 11.777], [3.864, 6.312, 14.298], [10.417, 3.417, 6.704], [4.815, 8.59, 6.697], [1.652, 7.973, 15.066], [9.85, 0.458, 8.737], [9.214, 9.328, 10.721], [10.574, 8.014, 14.878], [1.815, 2.297, 12.563], [1.874, 7.124, 10.984], [3.967, 4.629, 5.43], [7.546, 1.38, 8.0], [0.984, 8.976, 9.302], [6.068, 1.228, 14.04], [3.644, 0.997, 6.912], [3.87, 9.921, 6.482], [9.304, 4.615, 6.473], [4.427, 2.92, 11.836], [1.226, 3.705, 5.721], [9.036, 5.818, 9.75], [8.8, 3.832, 11.936], [8.76, 9.914, 6.654], [3.258, 1.998, 5.665], [10.45, 10.088, 9.973], [4.801, 0.27, 14.384], [5.98, 2.123, 9.964], [5.42, 5.513, 17.075], [10.467, 0.554, 13.655], [2.073, 2.758, 8.589], [7.97, 8.127, 15.788], [3.635, 9.556, 22.757], [8.991, 4.218, 19.419], [8.763, 8.236, 20.745], [1.883, 8.442, 23.043], [1.893, 8.129, 20.83], [1.879, 2.906, 20.928], [2.133, 4.321, 17.12], [10.649, 10.657, 18.857], [7.403, 5.336, 18.877], [5.444, 2.838, 20.819], [7.511, 2.668, 18.785], [3.626, 1.423, 20.463], [3.644, 6.711, 20.511], [5.423, 10.809, 20.724], [10.634, 0.529, 24.146], [8.882, 4.626, 24.572], [5.381, 4.626, 24.579], [1.816, 5.64, 20.726], [8.885, 1.821, 24.52], [1.886, 9.88, 24.569], [5.412, 8.191, 20.86], [6.915, 10.681, 18.671], [10.444, 8.107, 18.802], [10.633, 9.556, 22.756], [8.882, 9.878, 24.571], [5.383, 7.069, 24.522], [3.635, 5.776, 24.148], [10.63, 1.779, 22.561], [3.635, 0.526, 24.148], [1.88, 7.07, 24.514], [8.842, 2.91, 20.959], [1.879, 1.822, 24.518], [10.684, 1.469, 20.446], [10.621, 6.846, 20.419], [8.925, 5.662, 20.85], [7.134, 0.527, 24.148], [3.636, 4.306, 22.757], [8.882, 3.191, 23.046], [1.914, 0.393, 20.658], [7.129, 4.307, 22.758], [3.635, 1.78, 22.566], [5.384, 9.877, 24.575], [1.762, 4.165, 19.293], [7.128, 7.03, 22.566], [3.76, 10.567, 18.855], [7.131, 9.558, 22.756], [3.378, 2.7, 18.874], [10.633, 7.029, 22.561], [8.882, 8.442, 23.045], [7.132, 5.775, 24.15], [6.381, 7.413, 16.643], [5.459, 5.698, 20.644], [9.013, 9.551, 19.0], [8.87, 10.69, 16.99], [5.32, 9.39, 19.201], [1.886, 4.628, 24.571], [3.635, 7.03, 22.564], [5.387, 1.82, 24.524], [3.538, 5.274, 19.037], [8.885, 7.068, 24.515], [7.39, 1.499, 17.111], [7.176, 6.761, 20.409], [10.634, 4.304, 22.756], [5.383, 8.439, 23.047], [1.885, 3.191, 23.044], [10.634, 5.776, 24.145], [10.591, 5.399, 18.907], [7.096, 1.48, 20.503], [5.235, 9.196, 16.835], [5.382, 3.189, 23.048], [7.132, 1.781, 22.564], [7.763, 3.342, 16.137], [8.89, 6.567, 14.41], [2.814, 0.427, 16.304], [3.824, 9.641, 15.566], [8.408, 8.296, 13.065], [1.896, 9.358, 18.979], [9.126, 9.899, 14.976], [2.56, 9.005, 14.2], [7.266, 0.74, 15.001], [7.013, 5.811, 15.185], [3.237, 6.21, 17.135], [6.165, 4.158, 15.657], [5.402, 2.764, 16.936], [8.83, 10.88, 20.531], [10.61, 2.87, 18.989], [5.486, 4.174, 19.067], [6.919, 7.962, 18.566], [4.618, 7.429, 15.236], [3.213, 2.533, 16.787], [3.79, 7.835, 18.784], [2.256, 6.457, 14.73], [5.8, 2.805, 14.269]]}, "run_times": ["melt and quench of 2 cells with the learned potential PET-MAD, 64 runs (166 atoms): 2,129 to 5,341 s each on 4 vCPUs (AMD EPYC, Intel Xeon).", "r²SCAN relaxation, 128 runs (166 atoms): 112 to 781 s each on 16 vCPUs (AMD EPYC, Intel Xeon).", "HSE06 single point, 4 runs (166 atoms): 390 to 720 s each on 16 vCPUs (AMD EPYC, Intel Xeon)."]}